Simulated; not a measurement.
{"formula": "Hf4ZnGa11", "space_group": "P4mm", "property": "electric field gradients and quadrupole couplings", "method": {"name": "r²SCAN", "program": "dft", "known_error": "In our tests on 74 crystals, 83 quadrupole couplings of various elements lay typically 10% from the measured ones, and within 25% four times in five, though small ones can be far off."}, "notes": ["The gradients are for atoms at rest. Vzz is the tensor's principal value of largest size. A coupling is the size of eQVzz/h, for the isotope's tabulated quadrupole moment Q (Stone, IAEA, INDC(NDS)-0833, 2021). A site's number counts its element's sites in the structure's order.", "Spin–orbit coupling is left out, which can move the gradients at and beside Hf. In our tests it moved some heavy elements' by next to nothing, and Bi's in Bi₂Se₃ by over half."], "caution": "Some of these results are doubtful; see the notes after them.", "structure": {"cell": {"a": 3.931, "c": 17.22}, "sites": [["Hf", "1a", 0, 0, 0], ["Hf", "1a", 0, 0, 0.2375], ["Hf", "1b", 0.5, 0.5, 0.5018], ["Hf", "1b", 0.5, 0.5, 0.7364], ["Zn", "1a", 0, 0, 0.741], ["Ga", "1a", 0, 0, 0.499], ["Ga", "1b", 0.5, 0.5, 0.2397], ["Ga", "1b", 0.5, 0.5, 0.9885], ["Ga", "2c", 0.5, 0, 0.1177], ["Ga", "2c", 0.5, 0, 0.3695], ["Ga", "2c", 0.5, 0, 0.6217], ["Ga", "2c", 0.5, 0, 0.8633]], "relaxed_in": "r²SCAN", "starting_structure": "a calculated one from the Materials Project"}, "values": {"sites": {"Hf1": {"Vzz_1e21_V_per_m2": -1.13, "asymmetry": 0.0, "isotope": "177Hf", "quadrupole_coupling_size_MHz": 92.4, "highest_NQR_line_MHz": 19.8}, "Hf2": {"Vzz_1e21_V_per_m2": -1.17, "asymmetry": 0.0, "isotope": "177Hf", "quadrupole_coupling_size_MHz": 95.1, "highest_NQR_line_MHz": 20.4}, "Hf3": {"Vzz_1e21_V_per_m2": -1.1, "asymmetry": 0.0, "isotope": "177Hf", "quadrupole_coupling_size_MHz": 89.4, "highest_NQR_line_MHz": 19.2}, "Hf4": {"Vzz_1e21_V_per_m2": null}, "Zn": {"Vzz_1e21_V_per_m2": 5.2, "asymmetry": 0.0, "isotope": "67Zn", "quadrupole_coupling_size_MHz": 15.3, "highest_NQR_line_MHz": 4.6}, "Ga1": {"Vzz_1e21_V_per_m2": 10.2, "asymmetry": 0.0, "Vzz_axis": "along c", "isotope": "69Ga", "quadrupole_coupling_size_MHz": 42.2, "highest_NQR_line_MHz": 21.1}, "Ga2": {"Vzz_1e21_V_per_m2": 10.2, "asymmetry": 0.0, "Vzz_axis": "along c", "isotope": "69Ga", "quadrupole_coupling_size_MHz": 42.4, "highest_NQR_line_MHz": 21.2}, "Ga3": {"Vzz_1e21_V_per_m2": 11.5, "asymmetry": 0.0, "Vzz_axis": "along c", "isotope": "69Ga", "quadrupole_coupling_size_MHz": 47.4, "highest_NQR_line_MHz": 23.7}, "Ga4": {"Vzz_1e21_V_per_m2": 8.68, "asymmetry": 0.03, "Vzz_axis": "at right angles to c", "isotope": "69Ga", "quadrupole_coupling_size_MHz": 35.9, "highest_NQR_line_MHz": 17.9}, "Ga5": {"Vzz_1e21_V_per_m2": -2.19, "asymmetry": 0.07, "Vzz_axis": "along c", "isotope": "69Ga", "quadrupole_coupling_size_MHz": 9.04, "highest_NQR_line_MHz": 4.53}, "Ga6": {"Vzz_1e21_V_per_m2": 9.3, "asymmetry": 0.11, "Vzz_axis": "at right angles to c", "isotope": "69Ga", "quadrupole_coupling_size_MHz": 38.4, "highest_NQR_line_MHz": 19.3}, "Ga7": {"Vzz_1e21_V_per_m2": -3.02, "asymmetry": 0.43, "Vzz_axis": "along c", "isotope": "69Ga", "quadrupole_coupling_size_MHz": 12.5, "highest_NQR_line_MHz": 6.43}}}, "ground_state": {"method": "r²SCAN", "program": "dft", "energy_above_hull_meV_per_atom": 13, "magnetic_order": "none"}, "notes_on_the_results": {"notes": ["In 10²¹ V/m², Vzz comes out as +1.02 (asymmetry 0.00) at Hf4. That isn't given as a value, since it changes much with the k-points.", "By Löwdin's projections, Ga1's p orbital along the axis of Vzz holds 0.54 electrons, and the two across it 0.76 each on average; Ga2's p orbital along the axis of Vzz holds 0.54 electrons, and the two across it 0.76 each on average; Ga3's p orbital along the axis of Vzz holds 0.51 electrons, and the two across it 0.75 each on average. These counts move charge from anions to cations, so they compare only between sites with like neighbours, and to about 0.03 electron. In our tests such counts followed large changes of a gradient, but not always those of about 10%.", "At Hf1, Hf2, Hf3 and Zn, a coarser mesh of k-points may change the gradient by up to a quarter, or by 0.04 × 10²¹ V/m² where it is small."]}, "run_times": {"this_property": ["r²SCAN single point with electric field gradients (16 atoms, 768 k-points): 29 s on 16 vCPUs (AMD EPYC).", "r²SCAN single point with electric field gradients (16 atoms, 324 k-points): 1.8 min on 4 vCPUs (Intel Xeon).", "r²SCAN single point (16 atoms, 324 k-points): 1.8 min on 4 vCPUs (Intel Xeon).", "Together these used 22 vCPU-minutes."]}}